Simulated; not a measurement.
{"formula": "YbCoGe2", "space_group": "Cmcm", "property": "shifts of the vibrations at Γ with pressure", "method": {"name": "harmonic modes at Γ, from force constants by perturbation theory in r²SCAN, in cells with 2% less and more volume, with the shape and atoms relaxed", "program": "The DFT code, with our own scripts for the modes and their slopes", "known_error": "In our only test on a metal, Sb, the slope was nearly twice the measured one, while in 14 insulators without moments, half of 62 measured slopes, all under 10 cm⁻¹ per GPa, were met within 0.4."}, "notes": ["A Grüneisen parameter is −d ln ν/d ln V, and a slope is that times the frequency over the bulk modulus, both at zero pressure and 0 K.", "Under 50 cm⁻¹ neither a Grüneisen parameter nor a slope counts as a value, since a small error in the forces can change them much.", "In our tests, two codes' Grüneisen parameters differed by up to 0.15 for lines above 170 cm⁻¹, and mostly by up to 0.4 for those from 90 to 150, and none under 90 was compared. For a line near 90 cm⁻¹ that pressure softens fast, they were −5.9 and −4.4.", "In our tests on 20 non-magnetic metals in r²SCAN, 1.5 times the k-points along each axis changed the highest line's Grüneisen parameter by 3% or less in 18, and by 10 and 14% in the other two.", "The k-points can move a metal's low modes far: in our tests a denser mesh raised one by half in one metal, and made a large imaginary one real in another.", "The values leave out spin–orbit coupling.", "The remaining notes are on the crystal's structure and ground state.", "r²SCAN binds trivalent Yb too weakly, by about 0.6 eV for each Yb atom beyond its usual error, and divalent YbCl₂ by 0.4, in our tests against measurement. It also puts Yb's filled 4f levels too high, which narrows the gap of a compound of divalent Yb or closes it. r²SCAN puts the magnetic metals Cr, Fe and Co too low in energy beside many of their compounds, so one that has been made can seem unstable, most of all where that element is among its competing phases."], "caution": "Some of these results are doubtful; see the notes after them.", "structure": {"cell": {"a": 4.166, "b": 16.548, "c": 4.063}, "sites": [["Yb", "4c", 0, 0.1087, 0.25], ["Co", "4c", 0, 0.319, 0.25], ["Ge", "4c", 0, 0.4548, 0.25], ["Ge", "4c", 0, 0.7505, 0.25]], "relaxed_in": "r²SCAN", "starting_structure": "a calculated one from the Materials Project"}, "values": {"highest_mode_slope_cm-1_per_GPa": 4.9, "highest_mode_gruneisen_parameter": 1.56, "least_gruneisen_parameter_of_modes_from_50_cm-1": 0.9, "modes": [{"frequency_cm-1": 40, "symmetry": "B1g", "allowed_in": "Raman", "gruneisen_parameter": null, "slope_cm-1_per_GPa": null, "kinetic_energy_and_motion": "Ge 51%, Yb 45%"}, {"frequency_cm-1": 68, "symmetry": "B1g", "allowed_in": "Raman", "gruneisen_parameter": 2.2, "slope_cm-1_per_GPa": 1.5, "kinetic_energy_and_motion": "Co 50%, Ge 46%"}, {"frequency_cm-1": 78, "symmetry": "B3g", "allowed_in": "Raman", "gruneisen_parameter": 2.1, "slope_cm-1_per_GPa": 1.7, "kinetic_energy_and_motion": "Yb 97%"}, {"frequency_cm-1": 84, "symmetry": "B3u", "allowed_in": "infrared", "gruneisen_parameter": 1.1, "slope_cm-1_per_GPa": 0.9, "kinetic_energy_and_motion": "Ge 53%, Co 28%, Yb 19%"}, {"frequency_cm-1": 86, "symmetry": "B1u", "allowed_in": "infrared", "gruneisen_parameter": 0.9, "slope_cm-1_per_GPa": 0.8, "kinetic_energy_and_motion": "Ge 53%, Co 29%, Yb 17%"}, {"frequency_cm-1": 86, "symmetry": "Ag", "allowed_in": "Raman", "gruneisen_parameter": 1.8, "slope_cm-1_per_GPa": 1.6, "kinetic_energy_and_motion": "Yb 100%"}, {"frequency_cm-1": 104, "symmetry": "B3g", "allowed_in": "Raman", "gruneisen_parameter": 1.1, "slope_cm-1_per_GPa": 1.2, "kinetic_energy_and_motion": "Co 51%, Ge 48%"}, {"frequency_cm-1": 109, "symmetry": "B2u", "allowed_in": "infrared", "gruneisen_parameter": 1.8, "slope_cm-1_per_GPa": 2.0, "kinetic_energy_and_motion": "Yb 53%, Ge 31%, Co 17%"}, {"frequency_cm-1": 111, "symmetry": "B1g", "allowed_in": "Raman", "gruneisen_parameter": 1.4, "slope_cm-1_per_GPa": 1.6, "kinetic_energy_and_motion": "Yb 52%, Ge 48%"}, {"frequency_cm-1": 122, "symmetry": "B1u", "allowed_in": "infrared", "gruneisen_parameter": 1.8, "slope_cm-1_per_GPa": 2.3, "kinetic_energy_and_motion": "Ge 62%, Yb 37%"}, {"frequency_cm-1": 131, "symmetry": "B3u", "allowed_in": "infrared", "gruneisen_parameter": 1.8, "slope_cm-1_per_GPa": 2.4, "kinetic_energy_and_motion": "Ge 65%, Yb 35%"}, {"frequency_cm-1": 161, "symmetry": "Ag", "allowed_in": "Raman", "gruneisen_parameter": 1.4, "slope_cm-1_per_GPa": 2.4, "kinetic_energy_and_motion": "Ge 99%"}, {"frequency_cm-1": 173, "symmetry": "B2u", "allowed_in": "infrared", "gruneisen_parameter": 1.47, "slope_cm-1_per_GPa": 2.6, "kinetic_energy_and_motion": "Ge 98%"}, {"frequency_cm-1": 198, "symmetry": "Ag", "allowed_in": "Raman", "gruneisen_parameter": 1.43, "slope_cm-1_per_GPa": 2.9, "kinetic_energy_and_motion": "Ge 58%, Co 41%"}, {"frequency_cm-1": 216, "symmetry": "B3g", "allowed_in": "Raman", "gruneisen_parameter": 2.4, "slope_cm-1_per_GPa": 5.2, "kinetic_energy_and_motion": "Ge 98%"}, {"frequency_cm-1": 229, "symmetry": "B3u", "allowed_in": "infrared", "gruneisen_parameter": 2.07, "slope_cm-1_per_GPa": 4.8, "kinetic_energy_and_motion": "Co 56%, Ge 44%; stretches Co–Ge"}, {"frequency_cm-1": 249, "symmetry": "B1u", "allowed_in": "infrared", "gruneisen_parameter": 1.35, "slope_cm-1_per_GPa": 3.4, "kinetic_energy_and_motion": "Co 54%, Ge 46%; stretches Co–Ge"}, {"frequency_cm-1": 270, "symmetry": "B1g", "allowed_in": "Raman", "gruneisen_parameter": 1.86, "slope_cm-1_per_GPa": 5.1, "kinetic_energy_and_motion": "Ge 55%, Co 45%; stretches Co–Ge"}, {"frequency_cm-1": 287, "symmetry": "B3g", "allowed_in": "Raman", "gruneisen_parameter": 1.4, "slope_cm-1_per_GPa": 4.0, "kinetic_energy_and_motion": "Ge 51%, Co 48%; stretches Co–Ge"}, {"frequency_cm-1": 299, "symmetry": "B2u", "allowed_in": "infrared", "gruneisen_parameter": 1.59, "slope_cm-1_per_GPa": 4.8, "kinetic_energy_and_motion": "Co 67%, Ge 33%; stretches Co–Ge"}, {"frequency_cm-1": 314, "symmetry": "Ag", "allowed_in": "Raman", "gruneisen_parameter": 1.56, "slope_cm-1_per_GPa": 4.9, "kinetic_energy_and_motion": "Co 58%, Ge 42%; stretches Co–Ge"}], "bulk_modulus_GPa": 99, "percent_change_of_axes_for_1_percent_of_volume": {"a": 0.45, "b": 0.2, "c": 0.35}}, "ground_state": {"method": "r²SCAN", "program": "dft", "energy_above_hull_meV_per_atom": 13, "magnetic_order": "none"}, "notes_on_the_results": {"notes": ["If it's really a metal, free electrons largely hide the infrared lines.", "A separate calculation of its harmonic spectrum, by frozen waves, found no imaginary mode at its own wavevectors.", "The remaining notes are on the crystal's structure and ground state.", "Learned potentials relaxed some other structures of this formula and put them higher, and DFT didn't calculate them, so one may still be lower.", "Spin–orbit coupling takes the ground state's density of states at the Fermi level from 0.86 to 1.45 per eV per atom. So large a change may come from a sharp peak, and is then unreliable."]}, "run_times": {"this_property": ["r²SCAN relaxation in a fixed cell, 6 runs (8 atoms, 576 k-points): from 20 s to 35 s (both of those: 2 steps) on 16 vCPUs (Intel Xeon), summing to 2.6 min.", "r²SCAN DFPT Γ-point phonons with their ground state, 3 runs (8 atoms, 576 k-points): 23 to 27 min each on 16 vCPUs (Intel Xeon), summing to 74 min.", "Together these used 20 vCPU-hours."]}}